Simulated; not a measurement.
{"subject": "InAlP₂ with Se on 1.56% of the P sites (3.4×10²⁰ cm⁻³)", "series": ["Dopants on 1.56% of the P sites of InAlP₂ (3.4×10²⁰ cm⁻³)", "Se on P in InAlP₂"], "host": {"name": "InAlP₂", "space_group": "P-4m2", "conventional_vectors_ang": {"a": [0.0, -4.016, 0.0], "b": [4.016, 0.0, 0.0], "c": [0.0, 0.0, 5.694]}, "about": "Its lattice was relaxed beforehand in our DFT code, with r²SCAN. It's an ordered model of an alloy whose real crystals are usually disordered.", "conduction_edge_at": "M", "valence_edge_at": "Γ"}, "cell": {"about": "One neutral dopant in a periodic cell with the undoped lattice, so the dopants form an ordered array, all of them substitutional, with no pairs, clusters or compensating defects. It doesn't show whether so much can be dissolved, or how much of it would be active in a real sample. In particular, one neutral dopant can't form a negative DX centre by taking another's electron.", "formula": "In32Al32P63Se", "nearest_dopants_apart_ang": 16.1, "vectors_ang": [[16.066, 0.0, 0.0], [0.0, 16.066, 0.0], [8.033, 8.033, 11.388]]}, "structure": {"method": "r²SCAN in VASP 6.6.1 (our patched build), on a k-mesh of 3×3×3, through Γ, with our own optimiser. PBEsol first relaxed 6 starts with no symmetry in a cell of 64 atoms: the dopant on its site, with its neighbours moved out or in, with a bond broken in either of two ways, and shaken. r²SCAN then relaxed the lowest few there, each with the symmetry that it nearly had, and the best once more with no symmetry and a bond stretched. The lowest, and up to three others that might be lower at this concentration, were then relaxed in this cell. A form with less symmetry is taken only if it's lower by about 0.03 eV. In r²SCAN, a dopant whose valence differs from the replaced atom's began with a moment, and unless one is given lost it, or was lower without it. A hybrid's own relaxation, which wasn't run, might trap a carrier that this leaves free.", "site": "P site, beside 2 Al and 2 In", "point_group": "mm2", "keeps_the_site's_symmetry": true, "dopant's_move_ang": 0.01, "bonds_ang": ["Al 2.528", "Al 2.528", "In 2.723", "In 2.723"], "the_replaced_atom's_bonds_ang": ["Al 2.389", "Al 2.389", "In 2.538", "In 2.538"], "atoms_near_the_dopant_ang": ["Se 0.000 0.000 0.000", "Al 2.117 0.000 1.382", "Al -2.117 0.000 1.382", "In 0.000 -2.159 -1.659", "In 0.000 2.159 -1.659", "P 2.007 -2.015 2.607", "P 2.007 2.015 2.607", "P -2.007 -2.015 2.607", "P -2.007 2.015 2.607", "P 0.000 4.022 0.026", "P 0.000 -4.022 0.026", "P 4.033 0.000 0.002", "P -4.033 0.000 0.002"]}, "lattice_strain": {"no_result": "It's left out, as this cell's k-mesh is too coarse. "}, "bands": {"method": "Each method is a self-consistent run in VASP 6.6.1 (our patched build) on the structure above, with a Gaussian smearing of 0.08 eV and no spin–orbit coupling. Our own script unfolds its orbitals by projecting them on the host's Bloch states. A doped cell's band edge is where most of the weight of the host's edge state has gone, so the dopant's own states may lie in the gap beyond it. Where the dopant splits degenerate states, an edge or valley is the mean of those that fold onto one k-point of the cell. Changes are from the same cell with no dopant, and an edge's own shift is against the mean potential at the cores of the host's atoms beyond the dopant's neighbours. A share on an atom is that of the weight within all the atoms' spheres. Carriers count as free where over half of their orbital (or 35%, if that gives a whole number of them) lies on the host's few states nearest the edge, or nearly all on its nearest dozen, and the edge itself holds some. Two filled orbitals that share one such state evenly count as one. The plane waves reach 330 eV, with the PAW files Al_GW, In_d_GW, P_GW and Se_GW. The undoped host's Fermi surface for that many carriers comes from fine k-meshes of its primitive cell, in the same method, at 0 K, and gives the rigid bands' values. The unfolded band's shift and slope at 4 pairs of k-points then give the values with the dopant, and those with the same carriers in a uniform background in its place. Those points lie away from the array's Bragg planes, on HSE06's surface for the nearest of 0.5, 1, 2 or 3 carriers in the cell. An ordered array also slows an orbital just by mixing in the host's states that it folds nearby, as a random alloy wouldn't. So the slope is divided by that which the same mixture of up to 14 of the nearest would have in the rigid bands. The Fermi level and the edges keep the array's repulsion between those states, except among nearly level ones, whose mean is taken. The optical mass is ne²/ε₀ωp², with ωp unscreened, so a measured plasma edge lies lower by about √ε∞. It has no enhancement by phonons. None of these functionals has the carriers' dynamical screening, which narrows a real doped crystal's gap, and only the hybrid has part of their exchange.", "known_error": "The masses missed our check against measured plasma energies: for 10 pairs of host and dopant, HSE06's median error was 32%, and the meta-GGAs' 19 to 34%. In HSE06, Mo in In₂O₃ got no mass, and counts as a miss. P in Ge was within 1%, Sn in In₂O₃ about 10% too light, C in GaAs 45% too heavy, and Nb in SrTiO₃ 65% too light. Two labs' masses for Al in ZnO themselves differ by a factor of 1.8. The rise of the absorption edge, or of the Fermi level over the valence edge, missed our check: for 10 donors in oxides and GaN, HSE06's was always above the measured one, by a median of 0.24 eV, or 82%, and the meta-GGAs' by 0.23 to 0.29 eV. It had the right order in 39 of the 41 pairs of one lab's samples that differ by over 0.05 eV. The gap's narrowing by carriers missed our check: for Si in β-Ga₂O₃ and Zn in GaAs, HSE06 gave only about 12% of that inferred from measurements, and the meta-GGAs about 5%. In our tests on F in ZnO and Al in Si, a cutoff of 620 eV with finer grids moved the meta-GGAs' change of gap, Fermi level and mass by at most 1%. For Al in 54 atoms of Si, a finer k-mesh moved HSE06's by 3%, 1% and under 1%. The array's shape matters. For 147 dopants in two shapes of cell, scaled to one concentration, r²SCAN's change of gap differed by a median of 0.012 eV (28% of it), and for one in ten by over 0.04 eV, or more than its own size. Between two shapes of cell, for 120 donors and acceptors in r²SCAN, the dopant's effect on the Fermi level differed by a median of 0.006 eV (2% of its depth), and for one in ten by over 0.04 eV (9%). Its effect on the mass differed by under 4% of the mass for nine in ten. ", "r²SCAN, a meta-GGA": {"k_mesh": "3×3×3, through Γ", "spin": "It was run without spin.", "outcome": "Each dopant gives 1 free electron to the host's conduction band, or 3.4×10²⁰ cm⁻³.", "undoped_gap_eV": 1.919, "gap_change_eV": -0.014, "conduction_edge": {"shift_eV": -0.037, "weight_kept_percent": 94, "on_the_dopant_percent": 2.1, "split_between": [{"shift_eV": -0.088, "weight_percent": 44}, {"shift_eV": 0.008, "weight_percent": 50}]}, "valence_edge": {"shift_eV": -0.023, "weight_kept_percent": 98, "on_the_dopant_percent": 0.5}, "next_valleys": [{"band": "conduction", "at": "0.21 of the way from Γ to Z", "from_the_edge_when_undoped_eV": 0.133, "change_eV": -0.001}, {"band": "conduction", "at": "R", "from_the_edge_when_undoped_eV": 0.264, "change_eV": -0.002}], "free_electrons": {"with_the_dopant": {"fermi_level_above_the_conduction_edge_eV": 0.176, "fermi_level_above_the_valence_edge_eV": 2.081, "optical_mass_in_electron_masses": 0.429, "unscreened_plasma_energy_eV": 1.05}, "undoped_in_a_uniform_background": {"gap_change_eV": -0.005, "fermi_level_above_the_conduction_edge_eV": 0.182, "optical_mass_in_electron_masses": 0.423, "unscreened_plasma_energy_eV": 1.05}, "undoped_with_rigid_bands": {"fermi_level_above_the_conduction_edge_eV": 0.182, "optical_mass_in_electron_masses": 0.423, "optical_mass_by_axis": {"across c": 0.515, "along c": 0.312}, "unscreened_plasma_energy_eV": 1.05, "states_at_the_fermi_level_per_eV_cm3": 3.5e+21}, "rigid_bands'_change_with_spin_orbit_coupling": {"fermi_level's_depth_eV": 0.023, "optical_mass_percent": 2}}, "band_at_the_fermi_surface": {"slope_over_the_undoped_band's": 0.99, "at_each_pair_of_k_points": [1.01, 0.95, 1.06, 0.94], "with_only_the_seven_nearest_put_down_to_the_array": 0.98, "with_the_array's_own_slowing": 0.97, "weight_kept_percent": 93, "on_the_dopant_percent": 2.2, "mostly_in_its_shell": "s", "on_the_replaced_atom_when_undoped_percent": 0.6}}, "TASK, a meta-GGA made for band gaps": {"k_mesh": "3×3×3, through Γ", "spin": "It was run without spin.", "outcome": "Each dopant gives 1 free electron to the host's conduction band, or 3.4×10²⁰ cm⁻³.", "undoped_gap_eV": 2.309, "gap_change_eV": -0.012, "conduction_edge": {"shift_eV": -0.037, "weight_kept_percent": 99, "on_the_dopant_percent": 0.8}, "valence_edge": {"shift_eV": -0.024, "weight_kept_percent": 98, "on_the_dopant_percent": 0.5}, "next_valleys": [{"band": "conduction", "at": "0.21 of the way from Γ to Z", "from_the_edge_when_undoped_eV": 0.373, "change_eV": -0.007}, {"band": "conduction", "at": "R", "from_the_edge_when_undoped_eV": 0.367, "change_eV": -0.003}], "free_electrons": {"with_the_dopant": {"fermi_level_above_the_conduction_edge_eV": 0.325, "fermi_level_above_the_valence_edge_eV": 2.622, "optical_mass_in_electron_masses": 0.504, "unscreened_plasma_energy_eV": 0.965}, "undoped_in_a_uniform_background": {"gap_change_eV": -0.012, "fermi_level_above_the_conduction_edge_eV": 0.33, "optical_mass_in_electron_masses": 0.503, "unscreened_plasma_energy_eV": 0.966}, "undoped_with_rigid_bands": {"fermi_level_above_the_conduction_edge_eV": 0.329, "optical_mass_in_electron_masses": 0.504, "optical_mass_by_axis": {"across c": 0.589, "along c": 0.39}, "unscreened_plasma_energy_eV": 0.965, "states_at_the_fermi_level_per_eV_cm3": 2.7e+21}}, "band_at_the_fermi_surface": {"slope_over_the_undoped_band's": 1.0, "at_each_pair_of_k_points": [1.02, 0.98, 1.02, 0.99], "with_only_the_seven_nearest_put_down_to_the_array": 1.0, "with_the_array's_own_slowing": 0.99, "weight_kept_percent": 100, "on_the_dopant_percent": 1.5, "mostly_in_its_shell": "s", "on_the_replaced_atom_when_undoped_percent": 0.6}, "notes": ["This method puts another state lowest at the conduction edge's k-point than the others do, so its edge and its change of gap are that state's."]}, "LAK, a meta-GGA made for gaps and bonding": {"k_mesh": "3×3×3, through Γ", "spin": "It was run without spin.", "outcome": "Each dopant gives 1 free electron to the host's conduction band, or 3.4×10²⁰ cm⁻³.", "undoped_gap_eV": 2.322, "gap_change_eV": -0.013, "conduction_edge": {"shift_eV": -0.036, "weight_kept_percent": 93, "on_the_dopant_percent": 2.2, "split_between": [{"shift_eV": -0.089, "weight_percent": 43}, {"shift_eV": 0.009, "weight_percent": 50}]}, "valence_edge": {"shift_eV": -0.023, "weight_kept_percent": 98, "on_the_dopant_percent": 0.5}, "next_valleys": [{"band": "conduction", "at": "0.21 of the way from Γ to Z", "from_the_edge_when_undoped_eV": 0.137, "change_eV": 0.003}, {"band": "conduction", "at": "R", "from_the_edge_when_undoped_eV": 0.323, "change_eV": -0.006}], "free_electrons": {"with_the_dopant": {"fermi_level_above_the_conduction_edge_eV": 0.165, "fermi_level_above_the_valence_edge_eV": 2.474, "optical_mass_in_electron_masses": 0.453, "unscreened_plasma_energy_eV": 1.02}, "undoped_in_a_uniform_background": {"gap_change_eV": 0.001, "fermi_level_above_the_conduction_edge_eV": 0.171, "optical_mass_in_electron_masses": 0.448, "unscreened_plasma_energy_eV": 1.02}, "undoped_with_rigid_bands": {"fermi_level_above_the_conduction_edge_eV": 0.172, "optical_mass_in_electron_masses": 0.448, "optical_mass_by_axis": {"across c": 0.553, "along c": 0.325}, "unscreened_plasma_energy_eV": 1.02, "states_at_the_fermi_level_per_eV_cm3": 3.7e+21}}, "band_at_the_fermi_surface": {"slope_over_the_undoped_band's": 0.99, "at_each_pair_of_k_points": [1.02, 0.94, 1.08, 0.94], "with_only_the_seven_nearest_put_down_to_the_array": 0.98, "with_the_array's_own_slowing": 0.97, "weight_kept_percent": 91, "on_the_dopant_percent": 2.4, "mostly_in_its_shell": "s", "on_the_replaced_atom_when_undoped_percent": 0.6}}, "no_result": {"HSE06": "It wasn't run in this cell."}, "agreement": "The methods agree on the number of free carriers. At the undoped lattice the gap narrows in r²SCAN, TASK and LAK. Against the rigid bands', the optical mass changes by no more than 8% in r²SCAN, TASK and LAK."}, "run_times": ["PBEsol relaxation of a doped cell in VASP, 6 runs (64 atoms): 300 to 531 s each on 8 vCPUs (Intel Xeon).", "r²SCAN relaxation of a doped cell in VASP, 3 runs (64 to 128 atoms): 1,331 to 3,120 s each on 32 vCPUs (AMD EPYC, Intel Xeon).", "r²SCAN bands of the doped cell in VASP (128 atoms): 3,959 s on 32 vCPUs (AMD EPYC).", "r²SCAN bands of the undoped cell in VASP (128 atoms): 2,652 s on 32 vCPUs (AMD EPYC).", "r²SCAN bands of the undoped cell with carriers in a uniform background in VASP (128 atoms): 2,495 s on 32 vCPUs (Intel Xeon).", "TASK bands of the doped cell in VASP (128 atoms): 2,785 s on 32 vCPUs (AMD EPYC).", "TASK bands of the undoped cell in VASP (128 atoms): 2,359 s on 32 vCPUs (AMD EPYC).", "TASK bands of the undoped cell with carriers in a uniform background in VASP (128 atoms): 3,772 s on 32 vCPUs (AMD EPYC).", "LAK bands of the doped cell in VASP (128 atoms): 4,382 s on 32 vCPUs (AMD EPYC).", "LAK bands of the undoped cell in VASP (128 atoms): 2,776 s on 32 vCPUs (Intel Xeon).", "LAK bands of the undoped cell with carriers in a uniform background in VASP (128 atoms): 2,781 s on 32 vCPUs (AMD EPYC).", "r²SCAN stress of the doped cell in VASP (128 atoms): 3,686 s on 32 vCPUs (AMD EPYC).", "r²SCAN stress of the undoped cell in VASP (128 atoms): 1,958 s on 32 vCPUs (AMD EPYC)."]}